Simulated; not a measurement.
{"formula": "Sr3B2N4", "space_group": "Pm-3m", "property": "large polarons", "method": {"name": "r²SCAN, by Fröhlich's model and Feynman's solution of it, from the band masses, the Born charges and the vibrations at Γ", "program": "dft", "known_error": "In our tests on six simple semiconductors and halides, the electrons' coupling lay within 20% of the value that follows from measurements in five (listed by Devreese, arXiv:cond-mat/0004497) and was half of it in CuCl (whose measured phonon we took from memory), and holes, edges of d or f bands and compounds of Pb, Bi or Po weren't tested."}, "notes": ["Masses are in electron masses, at the polar phonons' energy from each band edge, and α is the Fröhlich coupling. The model leaves out short-range forces, which can trap a carrier whatever its α.", "The remaining notes are on the crystal's structure and ground state.", "The gap in r²SCAN is typically 20 to 30% too narrow, by our tests."], "caution": "Some of these results are doubtful; see the notes after them.", "structure": {"cell": {"a": 7.635}, "sites": [["Sr", "1a", 0, 0, 0], ["Sr", "8g", 0.263, 0.263, 0.263], ["B", "3c", 0, 0.5, 0.5], ["B", "3d", 0.5, 0, 0], ["N", "6e", 0.325, 0, 0], ["N", "6f", 0.1753, 0.5, 0.5]], "relaxed_in": "r²SCAN", "starting_structure": "a calculated one from the Materials Project"}, "values": {"electron_frohlich_coupling": 2.12, "electron_polaron_binding_meV": 98, "electron_polaron_mass_m_e": 0.59, "hole_frohlich_coupling": 3.2, "hole_polaron_binding_meV": 150, "hole_polaron_mass_m_e": 1.9, "mean_longitudinal_polar_phonon_meV": 45}, "ground_state": {"method": "r²SCAN", "program": "dft", "energy_above_hull_meV_per_atom": 7, "magnetic_order": "none"}, "notes_on_the_results": {"notes": ["ε∞ is 3.88 and ε₀ is 14.4, and 1/ε∞ − 1/ε₀, as a mean over directions, is 0.189. The longitudinal polar modes that screen most lie between 33 and 46 meV.", "Electrons: the conductivity mass is 0.39, and α uses ⟨√m⟩² = 0.39. Summed over the polar modes, α is 2.12, and with a mean phonon of 45 meV the length √(ħ/2mω) is 14.7 Å. The polaron is bound by 97.8 meV, and its mass is 0.59.", "Holes: the conductivity mass is 0.94, and α uses ⟨√m⟩² = 0.90, over 3 bands. Summed over the polar modes, α is 3.20, and with a mean phonon of 45 meV the length √(ħ/2mω) is 9.7 Å. The polaron is bound by 150 meV, and its mass is 1.9. The bands' mixing, which is left out, would make the polaron heavier.", "The lowest vibration at Γ, at 16 cm⁻¹, is too near zero to tell whether the crystal would distort.", "The remaining notes are on the crystal's structure and ground state.", "The crystal lies 7 meV per atom above another structure of this formula, one from OQMD in space group P2_12_12_1."]}, "run_times": {"this_property": ["r²SCAN DFPT Γ-point phonons, permittivity and Born charges with their ground state (27 atoms, 32 k-points, further k-points of its own for the field's response): 62 s on 16 vCPUs (AMD EPYC).", "r²SCAN single point with band energies (27 atoms, 3×3×3 k-mesh, bands at 49 k-points): 8 s on 16 vCPUs (AMD EPYC).", "Together these used 19 vCPU-minutes."]}}